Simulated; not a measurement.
{"formula": "BaClF", "space_group": "P4/nmm", "property": "sound speeds, the Debye temperature, and rough estimates of the thermal conductivity", "method": {"name": "Christoffel's equation for sound, starting from the crystal as relaxed in LDA", "program": "dft", "run_in": "LDA", "by_quantity": ["Debye temperature, longitudinal speed of sound, transverse speed of sound: LDA, from the elastic constants"], "in_general": "The elastic constants, from strained cells in the ground state's own method, give the speeds and the Debye temperature. Cahill's model gives the conductivity of a glass, and Slack's formula a rough one for the crystal, with no scattering calculated and the anharmonicity guessed from Poisson's ratio. In our test on 51 measured crystals, with r²SCAN's elastic constants, Slack's was typically off by a factor of 2.6, either way. The ground state's own program gives the stresses. Our own scripts fit the elastic constants to them, and apply the published formulas."}, "values": {"longitudinal_sound_speed_of_a_polycrystal_in_km/s": 4.19, "shear_sound_speed_of_a_polycrystal_in_km/s": 2.15, "Debye_mean_of_the_sound_speeds_in_km/s": 2.41, "highest_sound_speed_in_any_direction_in_km/s": 4.27, "lowest_sound_speed_in_any_direction_in_km/s": 1.93, "acoustic_impedance_of_a_polycrystal_in_MRayl": 20.7, "Debye_temperature_from_the_elastic_constants_in_K": 257, "least_lattice_thermal_conductivity_at_300_K_by_Cahill's_model_in_W/(m_K)": 0.58, "lattice_thermal_conductivity_at_300_K_by_Slack's_formula_in_W/(m_K)": 2.6}, "structure": {"origin_choice": 2, "cell": {"a": 4.282, "c": 7.042}, "sites": [["Ba", "2c", 0.25, 0.25, 0.2058], ["Cl", "2c", 0.25, 0.25, 0.6489], ["F", "2a", 0.75, 0.25, 0]], "relaxed_in": "LDA", "starting_structure": "a measured one from the Crystallography Open Database"}, "notes_on_the_results": {"notes": ["Sound, from the elastic constants by the DFT code's LDA: in a polycrystal 4.19 km/s lengthwise and 2.15 in shear, from a bulk modulus of 56.0 GPa, a shear modulus of 22.8 GPa and a density of 4.93 g/cm³. Its acoustic impedance is 20.7 MRayl.", "The three waves' speeds in km/s are 4.24, 2.42 and 2.14 along a; 3.95, 2.14 and 2.14 along c. Over all directions they range from 1.93 to 4.27.", "Debye temperature: 257 K, from a mean speed of 2.41 km/s, which is over the single crystal's directions and weights the slowest waves most.", "Cahill's model gives 0.58 W/(m K) at 300 K for the conductivity that its lattice would have as a glass, which is roughly the least that it could have.", "Slack's formula gives 2.6 W/(m K) at 300 K, for 6 atoms in the primitive cell and a Grüneisen parameter of 1.91, which is only guessed from Poisson's ratio, 0.32. No scattering of phonons was calculated."]}, "run_times": {"this_calculation": ["LDA relaxation in a fixed cell for the elastic constants, 5 runs (6 atoms, 128 k-points): from 2 s (1 step) to 14 s (5 steps) on 4 vCPUs, summing to 44 s."]}}